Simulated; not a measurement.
{"formula": "BiIrSe", "space_group": "P2_13", "property": "quasiparticle band gap", "method": {"name": "G₀W₀ from r²SCAN with the DFT code's correction for the incomplete basis, without phonons or spin–orbit coupling, but for the values that name the coupling", "program": "The DFT code, with the basis correction from", "known_error": "In our tests on 13 compounds of Ru, Pd, Os, Ir or Pt, G₀W₀ from r²SCAN with the basis correction and the self-energy's diagonal alone missed 8 measured band gaps by 0.1 eV on average (by 13% in the median) and by 0.3 at worst, and was too wide in 5 and too narrow in 3. It lay from 0.12 eV below to 0.54 eV above the 5 measured optical gaps, which excitons can lower, and differed from them by 10% in the median. Spin–orbit coupling was included in those tests. In our tests on nine simple compounds of Tl, Pb or Bi, with an extrapolated basis, G₀W₀ from r²SCAN was 0.3 eV too wide on average with spin–orbit coupling."}, "notes": ["For the gap with spin–orbit coupling, each band edge is moved as the coupling moves it in r²SCAN.", "Coordinates of k are in the reciprocal axes of the conventional cell."], "structure": {"cell": {"a": 6.345}, "sites": [["Bi", "4a", 0.3703, 0.3703, 0.3703], ["Ir", "4a", 0.0132, 0.0132, 0.0132], ["Se", "4a", 0.6208, 0.6208, 0.6208]], "relaxed_in": "r²SCAN", "starting_structure": "a calculated one from the Materials Project"}, "values": {"band_gap_eV": 1.01, "gap_type": "indirect", "valence_top_at": "near k = (0.35, 0, 0.32)", "conduction_bottom_at": "near k = (0.46, 0.46, 0.46)", "least_direct_gap_eV": 1.42, "least_direct_gap_at": "near k = (0.3, 0.03, 0.24)", "numerical_error_eV": 0.25, "quasiparticle_weight_at_valence_top": 0.77, "quasiparticle_weight_at_conduction_bottom": 0.76, "gap_between_the_same_states_in_r²SCAN_eV": 0.8, "gap_between_the_same_states_with_bare_exchange_eV": 5.4, "band_gap_with_spin_orbit_eV": 0.85, "least_direct_gap_with_spin_orbit_eV": 1.25}, "ground_state": {"method": "r²SCAN", "program": "dft", "energy_above_hull_meV_per_atom": 0, "band_gap_eV": 0.8, "band_gap_with_spin_orbit_eV": 0.64, "magnetic_order": "none"}, "notes_on_the_results": {"notes": ["On 64 k-points, with the screening and the empty bands cut off at 100 eV, G₀W₀'s gap is an unconverged 1.30 eV between the final edge states. Extrapolating the mesh, from 32 and 64 points, changes that by 0.00 eV. The DFT code's own correction for the incomplete basis, taken from two further runs on that finer mesh, one without it and one with it and with the program's own choice of bands and screening cutoff, changes it by −0.29 eV. An edge lies between the mesh's points, where the correction is interpolated. The numerical error is about ±0.25 eV, mostly from the basis. The basis's share of that error isn't measured for this crystal, but is taken as 40% of the correction, and at least 0.25 eV.", "The compact d levels of Ir converge very slowly with the basis in GW, so where they form a band edge, the gap rests on the DFT code's correction for that basis, and may be off by a few tenths of an eV. Its accuracy isn't established for Ir, where the error may be larger.", "As is usual, this G₀W₀ takes only the self-energy's diagonal, and linearises the quasiparticle equation. The weights Z are from the runs without the basis correction.", "The DFT code gives the quasiparticle levels and their correction for the basis, and our own scripts extrapolate them in k-points and interpolate them onto a denser mesh of k-points."]}, "run_times": {"this_property": ["G₀W₀@r²SCAN quasiparticle energies with their ground state, 2 runs (12 atoms, 676 bands, 100 eV screening cutoff): 15 s (32 k-points) and 45 s (4×4×4 k-mesh) on 16 vCPUs (AMD EPYC).", "r²SCAN single point with band energies, 2 runs (12 atoms, 5×5×5 k-mesh): 16 s (bands at 6 k-points) and 20 s (bands at 5 k-points) on 4 vCPUs (Intel Xeon Platinum 8488C).", "G₀W₀@r²SCAN quasiparticle energies without the basis correction, with their ground state (12 atoms, 4×4×4 k-mesh, 676 bands, 100 eV screening cutoff): 3.0 min on 4 vCPUs (Intel Xeon).", "G₀W₀@r²SCAN quasiparticle energies with the basis correction, with their ground state (12 atoms, 4×4×4 k-mesh, 449 bands, 100 eV screening cutoff): 2.5 min on 4 vCPUs (Intel Xeon).", "r²SCAN+SOC single point with band energies (12 atoms, 54 k-points, with a search for the band edges over many further k-points): 43 s on 4 vCPUs (Intel Xeon 6975P-C).", "Together these used 43 vCPU-minutes."]}}